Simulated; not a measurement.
{"formula": "Ni7Sn8", "space_group": "P2/m", "property": "Mössbauer parameters", "of": {"nucleus": "119Sn"}, "method": {"name": "r²SCAN", "program": "dft", "known_error": "In our tests its isomer shifts missed 27 measured ones by 0.12 mm/s on average, and its splittings were typically a quarter off, and too large for tin(II)."}, "notes": ["The parameters are for atoms at rest. Velocities are for the γ ray of 23.87 keV. The splitting has the sign of eQVzz, for the excited level's tabulated quadrupole moment Q of −132 mb (Stone, IAEA, INDC(NDS)-0833, 2021). A site's number counts its element's sites in the structure's order.", "The isomer shift is against CaSnO₃ or SnO₂, from the density at the nucleus by a straight line that is fitted to the measured shifts of 27 sites. How well it ranks similar crystals hasn't been tested.", "Spin–orbit coupling is left out, which can move the gradients at and beside Sn. In our tests it moved some heavy elements' by next to nothing, and Bi's in Bi₂Se₃ by over half.", "The remaining notes are on the crystal's structure and ground state.", "r²SCAN puts grey tin, the reference for Sn, about 0.1 eV per atom too far below white tin, the metal (against the real difference in Mehl et al., arXiv:2010.07168). So a metal's formation energy can be about 0.1 eV too high for each Sn atom, as our fit to measured intermetallics also finds, with a wide scatter. That changes its energy above the hull only where elemental Sn is a competing phase."], "values": {"sites": {"Sn1": {"isomer_shift_mm_per_s": 1.7, "quadrupole_splitting_mm_per_s": -0.88, "Vzz_1e21_V_per_m2": 10.5, "asymmetry": 0.29, "Vzz_axis": "along b"}, "Sn2": {"isomer_shift_mm_per_s": 1.94, "quadrupole_splitting_mm_per_s": 0.96, "Vzz_1e21_V_per_m2": -11.3, "asymmetry": 0.37, "Vzz_axis": "along b"}, "Sn3": {"isomer_shift_mm_per_s": 1.72, "quadrupole_splitting_mm_per_s": 1.51, "Vzz_1e21_V_per_m2": -17.9, "asymmetry": 0.28, "Vzz_axis": "along b"}, "Sn4": {"isomer_shift_mm_per_s": 1.94, "quadrupole_splitting_mm_per_s": 1.36, "Vzz_1e21_V_per_m2": -16.4, "asymmetry": 0.05, "Vzz_axis": "at 24° to its shortest bond (to Ni)"}}, "mean_isomer_shift_mm_per_s": 1.82}, "structure": {"cell": {"a": 5.179, "b": 4.065, "c": 12.348, "beta": 100.68}, "sites": [["Ni", "1a", 0, 0, 0], ["Ni", "1d", 0.5, 0, 0], ["Ni", "1f", 0, 0.5, 0.5], ["Ni", "2m", 0.3728, 0, 0.2193], ["Ni", "2n", 0.1246, 0.5, 0.2931], ["Sn", "2m", 0.1471, 0, 0.8161], ["Sn", "2m", 0.2388, 0, 0.4301], ["Sn", "2n", 0.2768, 0.5, 0.0809], ["Sn", "2n", 0.3609, 0.5, 0.6687]], "relaxed_in": "r²SCAN", "starting_structure": "a calculated one from the Materials Project"}, "ground_state": {"method": "r²SCAN", "program": "dft", "energy_above_hull_meV_per_atom": 15, "magnetic_order": "none"}, "notes_on_the_results": {"notes": ["By Löwdin's projections, Sn2's valence shell holds 1.49 s and 2.74 p electrons, of which the p orbital along the axis of Vzz holds 1.01 electrons, and the two across it 0.87 each on average; Sn3's valence shell holds 1.48 s and 2.83 p electrons, of which the p orbital along the axis of Vzz holds 1.09 electrons, and the two across it 0.87 each on average; Sn4's valence shell holds 1.49 s and 2.71 p electrons, of which the p orbital along the axis of Vzz holds 1.04 electrons, and the two across it 0.84 each on average. These counts move charge from anions to cations, so they compare only between sites with like neighbours, and to about 0.03 electron. In our tests such counts followed large changes of a gradient, but not always those of about 10%. In a few test crystals an s electron was worth about +3.6 mm/s of shift, and a p electron −0.4."]}, "run_times": {"this_property": ["r²SCAN single point with electric field gradients, 2 runs (15 atoms): 32 s (360 k-points) and 1.8 min (792 k-points) on 16 vCPUs (Intel Xeon).", "r²SCAN single point (15 atoms, 360 k-points): 29 s on 16 vCPUs (AMD EPYC).", "Together these used 45 vCPU-minutes."]}}